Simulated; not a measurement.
{"step": "Rh(CH2CHCH2)* → Rh* + CH2CHCH2*", "covered_by": "I*, 3 in the cell, or 3.0 a nm²", "face": "RhAl(110)", "about": "Part of a network of reactions for the thermal atomic layer deposition of RhAl on itself. The slab was cut from the crystal at rev-vdW-DF2's lattice (a = 2.990 Å), and is 6.4 Å thick, with its lowest 50% of atoms held and Al and Rh outermost. In rev-vdW-DF2 it had the lowest surface energy of 8 endings of 5 low-index faces that aren't polar, each in its smallest cell, at chemical potentials midway between those of the film's equilibria with its two neighbouring solids. In rev-vdW-DF2's tests of this slab with Cl, CO and an adatom, a finer k-mesh than the energies' moved an energy of adsorption by up to 0.04 eV (2.3%), a wider cell (where the site was the same) by 0.009 eV (0.5%), and more held layers by 0.06 eV (3.7%), where the percentages are of those energies' mean size.", "method": "Plane-wave PAW DFT in our DFT code. rev-vdW-DF2 made the structures and vibrations, from starts that learned potentials proposed, and r²SCAN+rVV10, optB88-vdW and RPBE are single points on those structures. optB88-vdW is close kin to rev-vdW-DF2, so their agreement shows little. RPBE has no dispersion, so it binds large fragments too weakly, to the slab and to each other. A star marks what is adsorbed. Energies are electronic, with no zero-point energy unless they say so. PET-MAD ran with D3 dispersion. The slab is Al32Rh32, with its lowest 32 atoms held, in a cell of 1.01 nm² by 25 Å, with a dipole correction. Its k-mesh is 2×2 shifted for structures and 3×3 for energies, which are extrapolated from a Gaussian smearing of 0.2 eV. Each energy had a search for lower electronic states. rev-vdW-DF2's also tested for a magnet, and the other methods have spin only where it found one. In a bond or a structure the slab's atoms are marked (s) and the layer's (l), and z is from the slab's highest atom under the layer alone. Atoms count as bonded within 1.22 times the sum of their covalent radii plus 0.1 Å, and hollows of different stacking aren't told apart. Wavenumbers are with the slab held still, so by the reduced mass the stretch of a bond to one of its atoms is too low, by up to about half where that atom is much the lighter. The layer is held still too, so the stretch of a heavy atom's bond to one of its light atoms can be several times too low. The layer's copies are spectators, and whatever the equation names is added to them. Every structure has that same count, which stay whole on the slab but are arranged anew, and its energy is taken against the layer alone, as its own search arranged it, which needn't be the lowest way. What is added can squeeze the spectators into the rest of a small cell, which can cost more than on a wide face at this coverage. Only a metal atom that is added, bare or in a complex, may bond to spectators, and not if one of its ligands is their like. Any other bond to one counts as another species, and so as another step. Whether such a layer would form, or last at a process's temperature, isn't tested here. Each reactant and product is at its lowest found, in a cell of its own with the whole layer.", "the_layer_alone_in_rev-vdW-DF2": {"copies_by_their_bonds": {"I to 1 Al and 2 Rh": 3}}, "search": "The learned potential PET-MAD began 32 scans, tried tops in 112 further arrangements of the spectators, and refined the lowest. DFT tried 2 of its lowest paths, and a lower one may exist. Moves between sites, of the spectators too, are taken to be faster than the step.", "known_errors": ["Against 15 barriers of small molecules on Ru, Rh, Ir and NiAl, derived from measurements (three are those of functionals that match molecular beams, one of them RPBE), the mean absolute error was 0.41 eV (46% of the mean size) in rev-vdW-DF2, 0.50 (55%) in r²SCAN+rVV10, 0.35 (39%) in optB88-vdW and 0.16 (18%) in RPBE. On average rev-vdW-DF2 put the 7 from the gas 0.56 eV (77%) too low, the 5 splittings on the surface 0.29 eV (31%) too low and the 3 recombinations 0.28 eV (22%) too high. In rev-vdW-DF2, 29 differences between them of over 0.2 eV (0.87 on average) were 58% off, and 86% had the right sign. So rev-vdW-DF2 missed our pass mark (0.2 eV and 25%, with differences under 50% off and 85% right in sign). RPBE met it. Trends between faces are barely tested. No measured case had a halogen, a precursor or a large ligand, or was on Mo or a silicide.", "In all 26 whole reactions that were checked against tabulated enthalpies (of metal halides, carbonyls and RuO₄), all four methods put the way from the gaseous precursor to the film too far uphill, by a mean 1.6 to 1.9 eV a molecule (47% to 57% of the mean size). Their spread doesn't show this error, and how it's shared among the steps is unknown.", "That check is of clean faces. Among spectators only two values were checked, water's binding among O on Ru and CO's barrier to burning among O on Rh (with 0.44 of a layer, against the measured 0.5), and the mean absolute error was 0.18 eV (20% of the mean size) in rev-vdW-DF2, 0.33 (37%) in r²SCAN+rVV10, 0.18 (21%) in optB88-vdW and 0.27 (30%) in RPBE. These are too few for a pass.", "A lower arrangement may exist. A fragment that is no step's reactant has seldom had such a start.", "Of 161 random states and tops on covered faces, a search twice as long from another seed found one lower by over 0.1 eV for 29 (18%), by 1.12 eV at most, and only a higher one for 25. It found one for 1 of the 2 that had none.", "In 14 random cases with no spin in the narrower cells, VASP's r²SCAN+rVV10 gave the saddles' heights over their two ends within 0.008 eV of this program's on average (1.0% of their mean size), and 0.04 eV at worst."], "outcome": "The top is a saddle that was converged on DFT's forces, with a negative curvature along its mode. DFT relaxations from its two sides gave the structures before and after it. Those could stop at 0.05 eV/Å, so either may be a shelf and no true minimum. It's the highest point of a path of several stages, not all of which DFT followed.", "top_above_the_reactants_eV": {"covered": {"rev-vdW-DF2": 1.24, "r²SCAN+rVV10": 1.33, "optB88-vdW": 1.23, "RPBE": 1.36, "range": "0.13 eV, 10% of their mean size (0.10 eV without RPBE)"}, "clean": {"rev-vdW-DF2": 1.02, "r²SCAN+rVV10": 1.06, "optB88-vdW": 1.02, "RPBE": 1.31}}, "top_above_the_products_eV": {"covered": {"rev-vdW-DF2": 1.03, "r²SCAN+rVV10": 1.03, "optB88-vdW": 1.02, "RPBE": 1.09, "range": "0.07 eV, 7% of their mean size (0.01 eV without RPBE)"}, "clean": {"rev-vdW-DF2": 0.74, "r²SCAN+rVV10": 0.74, "optB88-vdW": 0.71, "RPBE": 0.82}}, "reaction_energy_eV": {"covered": {"rev-vdW-DF2": 0.22, "r²SCAN+rVV10": 0.3, "optB88-vdW": 0.21, "RPBE": 0.26, "range": "0.09 eV, 36% of their mean size (0.09 eV without RPBE)", "signs": "agree"}, "clean": {"rev-vdW-DF2": 0.28, "r²SCAN+rVV10": 0.32, "optB88-vdW": 0.31, "RPBE": 0.49}}, "rise_of_the_top_from_the_clean_face_eV": {"rev-vdW-DF2": -0.28, "r²SCAN+rVV10": -0.32, "optB88-vdW": -0.24, "RPBE": -0.07, "range": "0.25 eV, 110% of their mean size (0.08 eV without RPBE)", "signs": "agree"}, "rates": {"about": "By transition-state theory, at kT/h over the highest in free energy of the top and the two sides, with no tunnelling, diffusion or count of equivalent paths. Where two fragments meet, a constant is per site, and is to be multiplied by both coverages. The adsorbate's atoms vibrate harmonically on a rigid slab, with imaginary modes and those under 50 cm⁻¹ raised to that, which understates the entropy of what is loosely bound. They leave out the layer's own vibrations and the entropy of its arrangements.", "°C": [200, 300, 400], "forward": {"rev-vdW-DF2_zero_point_change_to_the_top_eV": -0.08, "rev-vdW-DF2_prefactor_over_the_top_at_300_°C_per_s": "1.6e+13", "log10_rate_constant_per_s": {"rev-vdW-DF2": [0.8, 3.0, 4.6], "r²SCAN+rVV10": [-0.2, 2.2, 3.9], "optB88-vdW": [0.9, 3.1, 4.7], "RPBE": [-0.5, 2.0, 3.7], "range": [1.4, 1.1, 1.0], "range_without_RPBE": [1.1, 0.9, 0.8]}}, "backward": {"rev-vdW-DF2_zero_point_change_to_the_top_eV": -0.08, "rev-vdW-DF2_prefactor_over_the_top_at_300_°C_per_s": "9.9e+12", "log10_rate_constant_per_s": {"rev-vdW-DF2": [2.8, 4.7, 5.9], "r²SCAN+rVV10": [2.8, 4.6, 5.9], "optB88-vdW": [2.9, 4.7, 6.0], "RPBE": [2.1, 4.1, 5.4], "range": [0.8, 0.6, 0.6], "range_without_RPBE": [0.1, 0.1, 0.1]}}}, "in_rev-vdW-DF2": {"apart": {"Rh(CH2CHCH2)*": "Rh to 2 Al and 2 Rh; C to 1 Rh; Rh to a spectator's I", "Rh*": "Rh to 2 Al and 2 Rh; Rh to a spectator's I (×2)", "CH2CHCH2*": "C to 1 Rh (×3)"}, "along_the_path": {"before": {"eV_against_the_top_on_the_structures_mesh": -0.41, "parting_Rh1–C2_Å": 2.13, "bonded": "Rh to 2 Al and 2 Rh; C to 1 Rh (×2); Rh to a spectator's I (×2)"}, "top": {"eV_against_the_top_on_the_structures_mesh": 0.0, "parting_Rh1–C2_Å": 2.59, "bonded": "Rh to 2 Al and 2 Rh; C to 1 Rh; C to 1 Al and 1 Rh; Rh to a spectator's I (×2)"}, "after": {"eV_against_the_top_on_the_structures_mesh": -1.0, "parting_Rh1–C2_Å": 3.72, "bonded": "Rh to 2 Al and 2 Rh; C to 1 Rh (×2); Rh to a spectator's I (×2)"}}, "at_the_top": {"bonds_to_the_slab_Å": {"Rh1–Al(s)": [2.33, 2.45], "Rh1–Rh(s)": [2.89, 2.9], "C5–Rh(s)": [2.34], "C7–Al(s)": [2.4], "C7–Rh(s)": [2.46]}, "own_bonds_Å": {"C2–H3": 1.09, "C2–H4": 1.09, "C2–C5": 1.41, "C5–H6": 1.1, "C5–C7": 1.46, "C7–H8": 1.1, "C7–H9": 1.11}, "bader_charge_e": -1.14, "bader_charges_e": {"Rh1": -0.8, "C2": -0.11, "H3": 0.05, "H4": 0.04, "C5": -0.07, "H6": 0.03, "C7": -0.36, "H8": 0.02, "H9": 0.05}, "work_function_eV": {"the_layer_alone": 4.81, "with_it": 4.43}, "wavenumbers_cm-1": "148i 94 98 136 142 143 164 234 340 434 546 612 713 856 905 938 992 1165 1209 1328 1384 1437 2881 2943 3009 3024 3128", "to_the_nearest_spectators_Å": ["Rh1–I(l) 2.72", "Rh1–I(l) 2.73", "H8–I(l) 3.43"], "structure_Å": "Rh1 0.00 0.00 1.74; C2 -2.23 -0.88 2.71; H3 -2.30 0.09 3.20; H4 -1.47 -1.57 3.07; C5 -3.42 -1.42 2.18; H6 -4.32 -0.81 2.32; C7 -3.63 -2.83 1.85; H8 -2.85 -3.50 2.23; H9 -4.63 -3.22 2.15; Al(s) 1.07 1.29 -0.06; Al(s) -0.81 -1.09 -0.16; Rh(s) -1.63 1.42 -0.18; Rh(s) 1.88 -1.17 -0.14; Rh(s) -3.37 -1.08 -0.14; Al(s) -2.41 -3.58 -0.08; Rh(s) -4.98 -3.43 -0.12; I(l) -0.52 2.60 2.34; I(l) 1.21 -2.37 2.34; I(l) -2.80 -6.93 2.23"}}, "run_times": ["a search for a fragment's layers with the learned potential PET-MAD (74 atoms): 1,069 s on 16 vCPUs (AMD EPYC).", "anneals by molecular dynamics, and relaxations with a learned potential, and not DFT (67 atoms): 62 s on one shared H100.", "relaxations with a learned potential, and not DFT (67 atoms): 2 s on one shared H100.", "rev-vdW-DF2 relaxation of a slab in our DFT code, 4 runs (67 atoms): 38 to 55 s each on 16 vCPUs (AMD EPYC).", "rev-vdW-DF2 single point on a slab in our DFT code, with a search for lower electronic states, 4 runs (67 to 76 atoms): 18 to 434 s each on 16 vCPUs (AMD EPYC, Intel Xeon).", "a search for a fragment's poses with the learned potential PET-MAD (73 atoms): 451 s on 16 vCPUs (AMD EPYC).", "a search for a step's saddles with the learned potential PET-MAD, 2 runs (73 to 76 atoms): 1,276 to 2,365 s each on 16 vCPUs (AMD EPYC, Intel Xeon).", "a search for a fragment's poses among spectators with the learned potential PET-MAD (76 atoms): 212 s on 16 vCPUs (AMD EPYC).", "rev-vdW-DF2 search for a saddle and its ends in our DFT code, with the learned potential PET-MAD choosing the steps (76 atoms): 807 s on 16 vCPUs (Intel Xeon).", "r²SCAN+rVV10 single point on a slab in our DFT code, with a search for lower electronic states, 2 runs (67 to 76 atoms): 135 to 249 s each on 16 vCPUs (Intel Xeon).", "optB88-vdW single point on a slab in our DFT code, with a search for lower electronic states, 2 runs (67 to 76 atoms): 27 to 47 s each on 16 vCPUs (AMD EPYC, Intel Xeon).", "RPBE single point on a slab in our DFT code, with a search for lower electronic states, 2 runs (67 to 76 atoms): 20 to 29 s each on 16 vCPUs (AMD EPYC).", "rev-vdW-DF2 force constants of an adsorbate by finite differences in our DFT code, 2 runs (76 atoms): 321 to 626 s each on 16 vCPUs (AMD EPYC, Intel Xeon)."]}